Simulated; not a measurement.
{"material": "amorphous SiO₂/largely crystalline HfO₂ with an oxide layer of Hg", "family": "dipole layers between amorphous silica and largely crystalline hafnia", "design": {"dopant": "Hg", "codopant": null, "share": 50}, "added_cations_1e14_per_cm2": {"Hg": 7.26}, "method": "Learned potentials made this structure. NEP89 quenched the two films, and PET-MAD relaxed them, and then, with every mass set to 25 u, melted the middle of the stack at 5000 K, held it at 3200 K for 4.5 ps, cooled it to 1400 K in 9 ps and then to 100 K, and relaxed it. r²SCAN at 500 eV (PAW, Γ point, dipole correction) then relaxed it for up to 12 steps, towards 0.12 eV/Å. Atoms tagged 0 stayed where the potentials put them, and those tagged 2 moved as one body. The undoped stacks' and crystalline oxides' values were calculated beforehand in the DFT code, with the same PAW files. A threshold shift is the vacuum step of a blank, which is the same stack with a layer of HfO₂, less this stack's.", "check_against_measurements": "This method missed its check: for six elements, differences between mean shifts were 0.32 V off, where 0.25 was allowed and predicting no change gives 0.44. That supports a large change's direction, and not its size. The other quantities are unchecked. No measured shift was compared for Hg.", "limits": "There is no silicon channel, gate metal or fixed charge, and the layer was put at the interface by hand. The potentials have no explicit long-range electrostatics. PET-MAD's energies favour large dipoles more than r²SCAN's do, so it probably exaggerates differences between layers. The slab's free faces can set its gap. The melt's height is fixed by an assumed volume for each oxide, which the added thickness mostly repeats.", "note": "This is one small glass. Its step scatters from glass to glass by 0.6 to 1.2 V, depending on the layer, so only the mean of many is a prediction. A state's shares are as the DFT code divides it among the atoms, and another division would give other shares.", "zero_of_the_shifts": "The blank only adds HfO₂ to HfO₂, which should shift nothing, yet its vacuum step lies 0.26 ± 0.05 V from that of the stack with no layer, for an unknown cause. So the zero of these shifts is unsure by about that much, and those from the blank were mostly more negative than the measured ones.", "r2SCAN": {"vacuum_step_hafnia_less_silica_eV": -0.655, "slab_gap_eV": 1.734, "highest_filled_state_shares": {"O": 0.82, "Si": 0.0, "Hf": 0.04, "Hg": 0.13}, "lowest_empty_state_shares": {"O": 0.48, "Si": 0.01, "Hf": 0.02, "Hg": 0.48}, "threshold_shift_V": 0.108, "largest_force_left_eV_per_angstrom": 0.1, "dopants": {"Hg": {"effective_coordination_number": 2.41, "oxygen_bond_angstrom": 2.147, "share_of_its_oxygens_on_Si": 0.36, "share_of_its_oxygens_on_Hf": 0.5}}, "Si_O_Si_bridges": 45, "oxygens_on_one_Si": 7, "O_O_bonds": 1}, "structure_from_the_learned_potentials": {"cell_angstrom": [10.5, 10.5, 29.0], "elements": "O O Si Si O O O O O Si O O O Si Si Si O O Si O Si O O Si O Si O Si O O O O O O O Si Si O Si O Si Si Si O O O Si Si O Si O O O O Si O O Si O O O O O O Si O O O O O Si O Hf O O O O Hf Hf Hf O O O O O Hf O Hf O Hf O O O O Hf Hf O O Hf O O O Hf Hf Hf O O O O Hf O O Hf O O Hf Hf O O O O O O O O Hf O Hf O O O O Hf O O O Hf Hf O Hf O O Hf O Hg O O Hg Hg Hg Hg O O O Hg O Hg O O Hg", "tags": "0101110001010011111010110011101101100000001000010100000110111011010100112212122211112121211122221212111212221122211211221221111211121221222112121111111111111111", "positions_angstrom": [[4.548, 9.423, 6.179], [9.877, 3.485, 9.242], [1.286, 8.733, 8.788], [0.502, 2.404, 9.676], [6.45, 1.467, 13.346], [2.594, 2.044, 10.586], [8.358, 1.677, 8.349], [8.595, 7.397, 7.642], [8.01, 4.345, 7.454], [4.9, 6.808, 10.006], [7.079, 8.586, 5.689], [0.024, 1.346, 10.811], [4.397, 6.359, 8.566], [4.321, 5.8, 7.069], [4.99, 9.676, 10.949], [6.142, 10.37, 13.494], [8.732, 8.471, 9.973], [6.966, 4.695, 11.302], [7.587, 6.097, 10.744], [0.946, 1.65, 8.331], [9.358, 7.303, 9.072], [2.76, 8.645, 8.1], [6.036, 1.488, 9.581], [5.68, 2.716, 14.07], [8.089, 6.135, 5.463], [7.242, 4.876, 6.11], [6.588, 9.553, 10.679], [4.413, 1.854, 9.679], [4.08, 0.321, 10.258], [6.336, 0.711, 5.207], [4.35, 8.229, 10.543], [4.319, 2.018, 14.65], [6.229, 2.314, 7.246], [4.574, 5.746, 11.219], [4.837, 9.966, 12.565], [0.662, 1.818, 6.72], [0.393, 9.435, 6.113], [3.767, 2.085, 8.181], [6.037, 2.273, 5.649], [2.039, 2.406, 6.144], [8.977, 3.139, 7.918], [6.831, 1.205, 8.247], [0.248, 10.293, 11.285], [0.237, 0.528, 5.814], [6.647, 10.227, 7.626], [4.456, 2.57, 5.508], [3.451, 2.866, 6.764], [7.94, 8.914, 11.417], [1.895, 8.942, 5.672], [3.022, 1.889, 15.634], [9.952, 2.892, 6.635], [6.951, 3.549, 5.137], [3.434, 4.455, 7.046], [9.718, 8.455, 5.52], [8.378, 7.651, 6.055], [4.709, 3.283, 10.454], [1.795, 3.262, 10.295], [3.227, 8.516, 6.526], [9.285, 9.824, 11.794], [9.542, 2.703, 17.888], [1.089, 10.206, 12.696], [3.613, 6.975, 6.199], [5.168, 3.819, 12.98], [6.49, 6.768, 9.771], [6.135, 9.835, 6.129], [8.948, 5.94, 9.906], [0.512, 7.299, 8.965], [7.714, 7.234, 11.962], [0.296, 9.447, 7.726], [5.799, 5.492, 6.503], [5.363, 4.328, 11.453], [1.162, 9.515, 10.196], [1.506, 0.152, 22.333], [5.341, 8.906, 21.854], [2.957, 3.178, 16.572], [0.138, 0.155, 23.806], [8.993, 5.471, 18.221], [9.343, 1.901, 23.433], [1.505, 7.152, 22.332], [9.343, 8.9, 23.436], [4.086, 3.458, 19.556], [4.654, 0.987, 17.936], [1.221, 0.18, 20.232], [6.505, 5.381, 18.197], [5.386, 7.155, 23.812], [4.948, 9.963, 16.787], [8.198, 0.151, 23.861], [2.44, 7.157, 18.481], [2.618, 1.902, 22.049], [10.359, 5.458, 19.774], [3.696, 5.529, 18.123], [1.178, 5.449, 18.207], [0.138, 7.154, 23.806], [8.198, 3.652, 23.86], [4.09, 8.9, 23.437], [6.754, 7.152, 22.338], [9.21, 3.674, 20.15], [0.091, 5.407, 21.849], [7.828, 7.176, 18.457], [7.866, 1.902, 22.05], [6.451, 0.061, 20.24], [3.724, 8.848, 17.939], [5.094, 5.399, 19.647], [1.506, 3.652, 22.332], [2.518, 0.094, 18.596], [8.197, 7.151, 23.863], [5.386, 0.154, 23.81], [7.867, 5.403, 22.049], [8.29, 6.916, 16.053], [5.43, 1.758, 19.69], [7.868, 8.901, 22.05], [5.386, 3.654, 23.812], [4.09, 5.401, 23.438], [3.882, 0.05, 20.053], [1.277, 3.738, 20.163], [4.091, 1.9, 23.439], [5.155, 8.914, 19.774], [1.25, 7.111, 20.167], [0.091, 8.906, 21.849], [5.34, 5.406, 21.855], [9.054, 8.708, 17.993], [0.138, 3.653, 23.804], [2.945, 3.652, 23.86], [9.196, 7.219, 20.001], [2.974, 0.376, 16.265], [10.46, 1.974, 19.715], [6.486, 3.683, 20.219], [6.755, 0.151, 22.338], [1.566, 1.879, 18.354], [3.968, 7.209, 19.914], [6.511, 7.201, 20.106], [2.946, 0.151, 23.861], [2.491, 3.837, 18.402], [0.091, 1.906, 21.847], [2.619, 8.902, 22.046], [1.94, 7.188, 16.244], [9.342, 5.402, 23.434], [6.754, 3.652, 22.338], [5.339, 1.907, 21.854], [7.863, 3.767, 18.674], [9.31, 0.327, 19.619], [2.945, 7.151, 23.859], [10.254, 9.028, 19.702], [2.618, 5.402, 22.048], [10.382, 7.068, 16.085], [6.59, 3.406, 15.196], [5.767, 9.999, 15.014], [5.949, 7.284, 13.658], [2.305, 1.815, 12.643], [3.669, 7.096, 15.032], [10.196, 10.366, 14.216], [7.322, 9.352, 13.057], [9.033, 0.64, 15.613], [1.686, 2.038, 14.64], [8.098, 0.248, 17.609], [6.265, 8.858, 17.94], [0.004, 2.335, 16.088], [6.936, 2.022, 18.301], [1.263, 8.977, 18.34], [7.439, 5.182, 15.5]]}, "structure_after_r2SCAN": {"cell_angstrom": [10.5, 10.5, 29.0], "elements": "O O Si Si O O O O O Si O O O Si Si Si O O Si O Si O O Si O Si O Si O O O O O O O Si Si O Si O Si Si Si O O O Si Si O Si O O O O Si O O Si O O O O O O Si O O O O O Si O Hf O O O O Hf Hf Hf O O O O O Hf O Hf O Hf O O O O Hf Hf O O Hf O O O Hf Hf Hf O O O O Hf O O Hf O O Hf Hf O O O O O O O O Hf O Hf O O O O Hf O O O Hf Hf O Hf O O Hf O Hg O O Hg Hg Hg Hg O O O Hg O Hg O O Hg", "tags": "0101110001010011111010110011101101100000001000010100000110111011010100112212122211112121211122221212111212221122211211221221111211121221222112121111111111111111", "positions_angstrom": [[4.548, 9.423, 6.179], [9.878, 3.49, 9.239], [1.286, 8.733, 8.788], [0.492, 2.399, 9.674], [6.715, 1.484, 13.339], [2.607, 2.053, 10.619], [8.358, 1.677, 8.349], [8.595, 7.397, 7.642], [8.01, 4.345, 7.454], [4.929, 6.819, 10.004], [7.079, 8.586, 5.689], [0.008, 1.335, 10.784], [4.397, 6.359, 8.566], [4.321, 5.8, 7.069], [5.074, 9.712, 10.975], [6.292, 10.41, 13.5], [8.768, 8.494, 9.956], [7.018, 4.689, 11.241], [7.616, 6.103, 10.711], [0.946, 1.65, 8.331], [9.37, 7.314, 9.061], [2.76, 8.645, 8.1], [6.048, 1.511, 9.581], [6.111, 2.841, 14.047], [8.089, 6.135, 5.463], [7.242, 4.876, 6.11], [6.673, 9.589, 10.691], [4.417, 1.865, 9.682], [4.124, 0.336, 10.287], [6.336, 0.711, 5.207], [4.436, 8.255, 10.566], [4.936, 2.218, 14.973], [6.229, 2.314, 7.246], [4.634, 5.751, 11.221], [4.963, 10.06, 12.585], [0.662, 1.818, 6.72], [0.393, 9.435, 6.113], [3.767, 2.085, 8.181], [6.037, 2.273, 5.649], [2.039, 2.406, 6.144], [8.977, 3.139, 7.918], [6.831, 1.205, 8.247], [0.336, 10.318, 11.298], [0.237, 0.528, 5.814], [6.647, 10.227, 7.626], [4.456, 2.57, 5.508], [3.451, 2.866, 6.764], [8.032, 8.931, 11.422], [1.895, 8.942, 5.672], [3.537, 2.146, 15.781], [9.952, 2.892, 6.635], [6.951, 3.549, 5.137], [3.434, 4.455, 7.046], [9.718, 8.455, 5.52], [8.378, 7.651, 6.055], [4.718, 3.3, 10.45], [1.792, 3.249, 10.299], [3.227, 8.516, 6.526], [9.428, 9.74, 11.835], [10.18, 2.993, 18.045], [1.236, 10.363, 12.664], [3.613, 6.975, 6.199], [5.314, 3.777, 12.959], [6.519, 6.782, 9.749], [6.135, 9.835, 6.129], [8.977, 5.948, 9.882], [0.512, 7.299, 8.965], [7.783, 7.229, 11.936], [0.296, 9.447, 7.726], [5.799, 5.492, 6.503], [5.421, 4.327, 11.439], [1.217, 9.516, 10.196], [2.135, 0.449, 22.473], [5.97, 9.203, 21.994], [3.372, 3.497, 16.631], [0.766, 0.453, 23.946], [9.629, 5.749, 18.367], [9.972, 2.198, 23.573], [2.134, 7.449, 22.472], [9.972, 9.197, 23.576], [4.705, 3.752, 19.668], [5.242, 1.312, 18.045], [1.843, 0.469, 20.373], [7.126, 5.656, 18.315], [6.015, 7.452, 23.952], [5.523, 10.256, 16.924], [8.826, 0.448, 24.002], [3.058, 7.452, 18.636], [3.247, 2.199, 22.189], [10.99, 5.74, 19.925], [4.323, 5.82, 18.24], [1.802, 5.742, 18.352], [0.767, 7.452, 23.946], [8.826, 3.949, 24.0], [4.719, 9.198, 23.577], [7.383, 7.449, 22.478], [9.831, 3.955, 20.302], [0.719, 5.705, 21.989], [8.452, 7.442, 18.595], [8.495, 2.199, 22.19], [7.074, 0.36, 20.359], [4.328, 9.148, 18.055], [5.719, 5.685, 19.772], [2.134, 3.949, 22.472], [3.118, 0.388, 18.726], [8.826, 7.448, 24.003], [6.015, 0.451, 23.951], [8.495, 5.7, 22.189], [8.835, 7.088, 16.198], [6.031, 2.05, 19.815], [8.497, 9.198, 22.19], [6.015, 3.951, 23.952], [4.719, 5.698, 23.578], [4.513, 0.346, 20.173], [1.905, 4.035, 20.295], [4.72, 2.198, 23.579], [5.779, 9.215, 19.923], [1.872, 7.403, 20.311], [0.72, 9.203, 21.99], [5.969, 5.704, 21.995], [9.66, 8.98, 18.109], [0.766, 3.95, 23.944], [3.574, 3.95, 24.0], [9.816, 7.505, 20.131], [3.449, 0.674, 16.479], [11.086, 2.256, 19.875], [7.103, 3.982, 20.348], [7.384, 0.448, 22.479], [2.185, 2.176, 18.518], [4.591, 7.504, 20.04], [7.131, 7.495, 20.224], [3.574, 0.449, 24.001], [3.098, 4.13, 18.531], [0.719, 2.204, 21.987], [3.248, 9.199, 22.186], [2.466, 7.474, 16.421], [9.971, 5.699, 23.574], [7.383, 3.949, 22.478], [5.968, 2.204, 21.994], [8.492, 4.057, 18.826], [9.942, 0.608, 19.751], [3.574, 7.449, 23.999], [10.877, 9.309, 19.85], [3.247, 5.699, 22.188], [10.924, 7.216, 16.289], [7.234, 3.662, 14.846], [5.956, 10.011, 15.019], [6.202, 7.284, 13.67], [2.552, 1.953, 12.689], [4.071, 7.124, 15.17], [10.474, 10.642, 14.252], [7.426, 9.345, 13.042], [9.478, 0.904, 15.758], [2.253, 2.228, 14.698], [8.625, 0.494, 17.847], [6.866, 9.182, 18.046], [0.587, 2.447, 16.259], [7.541, 2.334, 18.404], [1.874, 9.258, 18.488], [7.975, 5.399, 15.523]]}, "run_times": ["melt and quench of 2 cells with the learned potential PET-MAD, 64 runs (160 atoms): 2,447 to 7,797 s each on 4 vCPUs (AMD EPYC, Intel Xeon).", "r²SCAN relaxation, 121 runs (160 atoms): 114 to 1,939 s each on 16 vCPUs (AMD EPYC, Intel Xeon).", "HSE06 single point, 3 runs (160 atoms): 553 to 1,151 s each on 16 vCPUs (AMD EPYC, Intel Xeon)."]}